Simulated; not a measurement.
{"formula": "Cu2O", "space_group": "Pn-3m", "property": "a dopant's or impurity's charge states, levels and formation energy", "of": {"defect": "Ni on Cu's site"}, "series": ["Guests on Cu's site in Cu2O (Pn-3m)", "Ni on Cu's site in different crystals"], "results": {"r²SCAN": {"method": {"name": "r²SCAN supercell at one k-point, searched from several starting structures in PBEsol, corrected for its size, and set against HSE06's band edges, with the energies of the states that are stable or nearly so from a larger supercell of 120 atoms", "program": "VASP 6.6.1 for the supercells and the alignment of the band edges, and our DFT code for the host's permittivities, gap in HSE06 and competing phases, with our own scripts for the search, the relaxations and the size correction", "known_error": "As it's run here, against 45 measured levels of 3d metals on a site (19 in Si or Ge), this method was 0.21 eV off on average, or 17% of the gap (101% at worst), and mostly too high, where guessing mid-gap is 24% off. Any that it didn't find in the gap (8) count as at its edge. That missed our pass mark, since it often mistook the change from one guest to another. As it's run here, 30 levels of 3d metals were 0.19 eV from measured ones on average, or 22% of their mean depth, and mostly too high. Any that it didn't find in the gap (1) count as at its edge. The tests of the method as it's run here weren't blind: the calculation, and our rules for which values count, were refined after results on those cases had been seen, though nothing was fitted to them. With earlier builds and no larger supercell, a blind test passed our mark on 28 levels of Ti to Cu, nearly all in tetrahedral semiconductors, whose depths were 0.18 eV from measured ones on average (21% of the mean depth), though both in gaps of over 3.5 eV were 0.8 eV too high. Formation energies were checked only for 8 interstitial 3d metals in Si, and were 0.43 eV (16%) from measured ones on average, and mostly too low.", "formation_energies": "They are VASP's, all lowered by 0.01 eV, which is our DFT code's difference from it on single points at a charge of 0, each with its own elements. That is because VASP's PAW files here are lighter."}, "values": {"host_band_gap_in_HSE06_eV": 2.03, "stable_charges": [0, -1], "further_charges_may_be_stable": true, "transition_levels": [{"charges": "0/-1", "above_valence_band_eV": 1.68, "below_conduction_band_eV": 0.35}], "formation_energy_with_fermi_level_at_valence_band_top_eV": {"0": 1.21, "-1": 2.89}, "formation_energy_with_fermi_level_in_mid_gap_eV": 1.21, "growth_for_these_energies": {"favours_the_defect": "most", "chemical_potentials_from_elements_at_0_K_eV": {"Ni": -0.84, "Cu": 0.0}, "in_equilibrium_with": ["the phases into which the crystal would decompose, in its place", "solid CuO from the Materials Project", "solid NiO from the Materials Project"]}, "unpaired_electrons": {"0": 1, "-1": 0}, "capture_of_a_carrier": {"charge_before": -1, "captures": "hole", "zero_phonon_line_eV": 1.68, "relaxation_energy_eV": 0.07, "mean_phonon_energy_meV": null, "huang_rhys_factor": null, "classical_barrier_to_nonradiative_capture_eV": null, "emission_peak_if_radiative_eV": 1.61, "emission_width_at_300_K_eV": 0.14}}, "bader_charges": {"method": "Bader's partition of r²SCAN's density in our DFT code, on VASP's structures and spins, in units of e. They are usually much smaller than formal charges.", "by_the_cell's_charge": {"0": {"guest": 0.53, "atom_that_it_replaces": 0.57, "nearest_neighbours": [{"element": "O", "count": 2, "mean_charge": -1.15, "in_the_perfect_crystal": -1.15}]}, "−1": {"guest": 0.29, "atom_that_it_replaces": 0.57, "nearest_neighbours": [{"element": "O", "count": 2, "mean_charge": -1.15, "in_the_perfect_crystal": -1.15}]}}}, "second_code": {"method": "Our DFT code repeated the stable states in r²SCAN as single points on VASP's structures and spins, with its own PAW files and its own energies of the elements. It then searched each for a lower electronic state, with the spin free and the atoms held. The structures, the band edges, any change in a larger supercell and any hydrogen-like estimate are taken from the first calculation, so those aren't checked.", "levels_above_valence_band": {"(0/−1)": {"VASP_eV": 1.68, "dft_eV": 1.69, "difference_as_percent_of_the_gap": 0.5}}, "formation_energy_from_the_elements_in_mid_gap": {"VASP_eV": 0.38, "dft_eV": 0.37, "difference_as_percent": -2.1}, "search_by_charge": {"0": "It found no state more than 0.05 eV lower.", "−1": "It found no state more than 0.05 eV lower."}}, "g0w0": {"method": "Our DFT code ran G₀W₀ from r²SCAN, without spin–orbit coupling, on the host's own cell, with a k-mesh of 4×4×4, and on the defect's closed shells, with the supercell's 54 sites and one k-point. A closed shell's quasiparticle gives the level with the atoms held, and our own code corrects that for the cell's size, taking its charge as a point. VASP's energy of the relaxation that follows is added where an electron leaves, and subtracted where one arrives. A level that takes several electrons at once is the mean of its steps. These levels weren't converged in the cell's size or checked against measurements, and a d or f level can depend strongly on the functional from which G₀W₀ starts.", "host's_gap_eV": 1.7, "levels": {"(0/−1)": {"r²SCAN's_level_as_percent_of_HSE06's_gap": 83, "doubt": "Our DFT code warned of this quasiparticle, or it mixes several of r²SCAN's orbitals.", "G₀W₀'s_level_above_its_valence_band_eV": 1.4, "as_percent_of_its_gap": 82, "steps": [{"from_charge": -1, "to_charge": 0, "G₀W₀'s_level_with_the_atoms_held_eV": 1.39, "r²SCAN's_relaxation_energy_eV": 0.07, "change_in_a_larger_supercell_eV": -0.06}]}}}}, "HSE06": {"method": {"name": "HSE06 supercell at one k-point, with the atoms relaxed from where r²SCAN left them after a search in PBEsol, and corrected for its size, with r²SCAN's changes of energy in a larger supercell of 120 atoms", "program": "Our DFT code, after the semilocal runs in VASP 6.6.1, with our own scripts for the search, the relaxations and the size correction", "known_error": "As it's run here, against 45 measured levels of 3d metals on a site (19 in Si or Ge), this method was 0.18 eV off on average, or 16% of the gap (101% at worst), where guessing mid-gap is 24% off. Any that it didn't find in the gap (7) count as at its edge. That missed our pass mark, since it often mistook the change from one guest to another. As it's run here, 30 levels of 3d metals were 0.18 eV from measured ones on average, or 21% of their mean depth. Any that it didn't find in the gap (5) count as at its edge. The tests of the method as it's run here weren't blind: the calculation, and our rules for which values count, were refined after results on those cases had been seen, though nothing was fitted to them."}, "values": {"host_band_gap_eV": 2.03, "stable_charges": [1, 0, -1], "transition_levels": [{"charges": "+1/0", "above_valence_band_eV": 0.3, "below_conduction_band_eV": 1.73}, {"charges": "0/-1", "above_valence_band_eV": 1.95, "below_conduction_band_eV": 0.09}], "capture_of_a_carrier": {"charge_before": 1, "captures": "electron", "zero_phonon_line_eV": 1.73, "relaxation_energy_eV": 0.08, "mean_phonon_energy_meV": null, "huang_rhys_factor": null, "classical_barrier_to_nonradiative_capture_eV": null, "emission_peak_if_radiative_eV": 1.65, "emission_width_at_300_K_eV": 0.16}}}, "DD-RSH-CAM": {"method": {"name": "DD-RSH-CAM supercell at one k-point, with the atoms relaxed from where r²SCAN left them after a search in PBEsol, and corrected for its size, with r²SCAN's changes of energy in a larger supercell of 120 atoms", "program": "Our DFT code, after the semilocal runs in VASP 6.6.1, with our own scripts for the search, the relaxations and the size correction", "known_error": "As it's run here, against 42 measured levels of 3d metals on a site (19 in Si or Ge), this method was 0.23 eV off on average, or 19% of the gap (89% at worst), where guessing mid-gap is 24% off. Any that it didn't find in the gap (7) count as at its edge. That missed our pass mark, since it often mistook the change from one guest to another. It gave no value for 3 more. As it's run here, 27 levels of 3d metals were 0.44 eV from measured ones on average, or 51% of their mean depth. We count that as a miss. Any that it didn't find in the gap (7) count as at its edge. It gave no value for 3 more, which may be the harder ones. The tests of the method as it's run here weren't blind: the calculation, and our rules for which values count, were refined after results on those cases had been seen, though nothing was fitted to them."}, "values": {"host_band_gap_eV": 2.34, "stable_charges": null, "transition_levels": null}}}, "agreement": "The functionals r²SCAN and HSE06 agree that this defect can turn negative (an acceptor level), but not on whether it can also turn positive (a donor level): in r²SCAN it is stable at a charge of 0 and −1; in HSE06 at +1, 0 and −1. A level counts here however deep it is, and needn't dope the crystal. Further charges may be stable in r²SCAN. The defect has no settled list of charges in DD-RSH-CAM. The one level that can be compared is (0/−1): r²SCAN and HSE06 put it 83% and 96% of the way up their gaps, and differ by 13% of the gap. Levels that aren't settled in DD-RSH-CAM are left out of this comparison, and may differ more. These results aren't independent: the hybrids start from r²SCAN's structures and spins, or from each other's, and try no other charge, and r²SCAN takes HSE06's band edges.", "formation_energy_from_the_elements_in_mid_gap": {"about": "The guest comes from its element at 0 K, and any atom that it replaces returns to its own, so no compound limits their chemical potentials. The Fermi level is in the middle of HSE06's gap, and each method has its own lowest charge there. The elements have r²SCAN's structures and magnetic orders in each method, but for weak moments and moves worth under 0.05 eV, and any change that r²SCAN found in a larger supercell is added in each. Unless it's noted otherwise, the r²SCAN and rev-vdW-DF2 values are VASP's, shifted by our DFT code's difference from it on single points in r²SCAN. The HSE06 value comes from the same code and supercells as its levels, with no dispersion forces. The rev-vdW-DF2 value comes from single points in VASP on r²SCAN's structures and spins, at each charge within 0.5 eV of the lowest in r²SCAN. HSE06's and rev-vdW-DF2's formation energies haven't been checked against measurements. HSE06's value rests on elemental Ni, and a hybrid is poorly suited to a magnetic metal.", "r²SCAN": {"program": "VASP, shifted towards our DFT code", "charge": 0, "energy_eV": 0.37}, "HSE06": {"program": "our DFT code", "charge": 0, "energy_eV": -0.08, "by_charge_with_fermi_level_at_valence_band_top_eV": {"+1": -0.38, "0": -0.08, "−1": 1.87}}, "rev-vdW-DF2": {"program": "VASP, shifted towards our DFT code", "charge": 0, "energy_eV": 0.52}, "agreement": {"on_the_sign": "too near zero to tell", "spread_eV": 0.6, "spread_as_percent_of_the_mean_size": 186}}, "explaining_quantities": {"about": "These are for the first supercell, and the charges that came out stable, except those whose energy is only an estimate. Each functional relaxes from the last one's structure, and stops once it's predicted to gain under 8 meV more (16 in r²SCAN, after its first step), so distances may be a few hundredths of an Å off its own minimum, or still the last one's. One k-point can split bonds that should be equal, by as much as 6% for a soft centre in a narrow gap, and so a splitting of that size doesn't show a real distortion. A guest's move off its site may be false too. Orbitals are Kohn–Sham ones at the supercell's one k-point, which misses the band edges, and count from that functional's own valence-band top with no correction for the cell's charge, so they aren't transition levels. The nearest atoms needn't all be bonded.", "host_band_edges_on_r²SCAN's_structure_with_the_mean_potentials_aligned": {"r²SCAN": {"valence_band_top_eV": 0.0, "conduction_band_bottom_eV": 0.79}, "HSE06": {"valence_band_top_eV": -0.82, "conduction_band_bottom_eV": 1.21}}, "host_static_permittivity_in_r²SCAN_principal_values": [9.2, 9.2, 9.2], "r²SCAN": {"moments_and_shares": "within VASP's atomic spheres", "nearest_atoms_of_the_replaced_atom_Å": {"O": [1.84, 1.84]}, "by_charge": {"0": {"no_atom_moved_in_this_functional": true, "nearest_atoms_Å": {"O": [1.84, 1.84]}, "guest_off_its_site_Å": 0.0, "largest_move_of_a_host_atom_Å": 0.13, "the_cell's_moment_μB": 1, "moment_on_the_guest_μB": 0.64, "highest_filled_orbital": {"eV": 0.04, "percent_on_the_guest": 76}, "lowest_empty_orbital": {"eV": 0.72, "percent_on_the_guest": 35}}, "-1": {"no_atom_moved_in_this_functional": true, "nearest_atoms_Å": {"O": [1.83, 1.83]}, "guest_off_its_site_Å": 0.01, "largest_move_of_a_host_atom_Å": 0.09, "the_cell's_moment_μB": 0, "highest_filled_orbital": {"eV": 0.63, "percent_on_the_guest": 39}, "lowest_empty_orbital": {"eV": 1.24, "percent_on_the_guest": 4}}}}, "HSE06": {"moments_and_shares": "Hirshfeld's and Voronoi's, in our DFT code", "nearest_atoms_of_the_replaced_atom_Å": {"O": [1.84, 1.84]}, "by_charge": {"+1": {"nearest_atoms_Å": {"O": [1.82, 1.82]}, "guest_off_its_site_Å": 0.0, "largest_move_of_a_host_atom_Å": 0.09, "the_cell's_moment_μB": 2, "moment_on_the_guest_μB": 1.48, "highest_filled_orbital": {"eV": -0.2, "percent_on_the_guest": 2}, "lowest_empty_orbital": {"eV": 0.83, "percent_on_the_guest": 44}}, "0": {"nearest_atoms_Å": {"O": [1.87, 1.87]}, "guest_off_its_site_Å": 0.0, "largest_move_of_a_host_atom_Å": 0.09, "the_cell's_moment_μB": 1, "moment_on_the_guest_μB": 0.77, "highest_filled_orbital": {"eV": -0.07, "percent_on_the_guest": 10}, "lowest_empty_orbital": {"eV": 2.09, "percent_on_the_guest": 26}}, "-1": {"nearest_atoms_Å": {"O": [1.83, 1.83]}, "guest_off_its_site_Å": 0.0, "largest_move_of_a_host_atom_Å": 0.08, "the_cell's_moment_μB": 0, "highest_filled_orbital": {"eV": 1.12, "percent_on_the_guest": 42}, "lowest_empty_orbital": {"eV": 2.52, "percent_on_the_guest": 2}}}}, "DD-RSH-CAM": {"moments_and_shares": "Hirshfeld's and Voronoi's, in our DFT code", "nearest_atoms_of_the_replaced_atom_Å": {"O": [1.84, 1.84]}, "by_charge": {"+1": {"is_settled": false, "nearest_atoms_Å": {"O": [1.87, 1.87]}, "guest_off_its_site_Å": 0.0, "largest_move_of_a_host_atom_Å": 0.08, "the_cell's_moment_μB": 2, "moment_on_the_guest_μB": 1.62, "highest_filled_orbital": {"eV": 0.67, "percent_on_the_guest": 1}, "lowest_empty_orbital": {"eV": 2.71, "percent_on_the_guest": 29}}, "0": {"is_settled": false, "nearest_atoms_Å": {"O": [1.88, 1.88]}, "guest_off_its_site_Å": 0.0, "largest_move_of_a_host_atom_Å": 0.08, "the_cell's_moment_μB": 1, "moment_on_the_guest_μB": 0.78, "highest_filled_orbital": {"eV": 0.54, "percent_on_the_guest": 8}, "lowest_empty_orbital": {"eV": 3.18, "percent_on_the_guest": 2}}}}}, "structure": {"host": {"relaxed_in": "r²SCAN", "relaxed_by": "our DFT code", "origin_choice": 2, "cell": {"a": 4.247}, "sites": [["Cu", "4b", 0, 0, 0], ["O", "2a", 0.25, 0.25, 0.25]], "starting_structure": "a measured one from the Crystallography Open Database"}, "defect_in_r²SCAN": {"supercell_vectors_Å": [[0.0, -4.247, -8.493], [-8.493, 0.0, 4.247], [-4.247, 8.493, 0.0]], "the_16_nearest_atoms_from_the_guest_by_charge_Å": {"0": [["O", 1.07, 1.05, 1.07], ["O", -1.06, -1.05, -1.07], ["Cu", -2.04, 2.03, 0.0], ["Cu", 2.04, -2.03, 0.0], ["Cu", -2.04, 0.0, 2.04], ["Cu", 0.0, 2.04, -2.05], ["Cu", 2.04, 0.0, -2.04], ["Cu", 0.0, -2.04, 2.05], ["Cu", 2.1, 2.09, -0.03], ["Cu", -2.1, -2.1, 0.03], ["Cu", -0.02, 2.11, 2.1], ["Cu", 0.02, -2.11, -2.1], ["Cu", -2.11, 0.02, -2.13], ["Cu", 2.11, -0.02, 2.13], ["O", -1.04, 3.18, -1.04], ["O", 1.04, -3.18, 1.04]], "-1": [["O", 1.06, 1.05, 1.05], ["O", -1.06, -1.05, -1.06], ["Cu", -2.06, -0.01, 2.06], ["Cu", -2.06, 2.06, -0.01], ["Cu", 2.07, -2.06, 0.0], ["Cu", 2.06, 0.01, -2.08], ["Cu", 0.0, -2.07, 2.08], ["Cu", -0.01, 2.06, -2.08], ["Cu", -0.05, 2.07, 2.09], ["Cu", 0.05, -2.07, -2.09], ["Cu", 2.08, 2.09, -0.06], ["Cu", -2.08, -2.09, 0.05], ["Cu", 2.09, -0.05, 2.09], ["Cu", -2.09, 0.05, -2.1], ["O", -3.19, 1.06, 1.06], ["O", 3.2, -1.06, -1.07]]}}}, "notes": {"on all the methods": ["Charges from +3 to −1 were calculated, in a supercell of 54 atoms whose images lie 9.5 Å apart. There, at one mean-value k-point, away from Γ, VASP relaxed 34 defect structures with PBEsol, and then, with r²SCAN, the best at each charge that the defect held. A relaxation stops, often at its first step in the second functional, once it is predicted to gain under 4 meV more in the first or 8 meV in the second (16 after its first step), and that gain is counted. One that runs out of steps may have up to 50 meV left. The size correction (after Kumagai and Oba) uses a static permittivity of 9.2. Of the structures in PBEsol, 12 began from random distortions, at charges of +1, 0 and −1. Where PBEsol left other forms near the best there, the lowest few were relaxed in r²SCAN too. That stage found no clearly lower state that is counted.", "Only the nearest neighbours are listed, so longer bonds may be left out.", "Every value leaves out spin–orbit coupling, which in r²SCAN narrows the host's gap by 0.09 eV (11%).", "The host was relaxed with its symmetry kept. On a coarser k-mesh that both codes took, VASP's gap with the supercell's PAW files differs from our DFT code's in HSE06 by +0.007 eV (+0.4%), and in DD-RSH-CAM by +0.018 eV (+0.8%).", "DD-RSH-CAM's share of exact exchange comes from the electronic permittivity in r²SCAN, and wasn't made self-consistent. Fitted to the screening in the random-phase approximation on r²SCAN's bands, its inverse range is 1.37 Å⁻¹.", "The search can still miss a lower structure. In 91 settled defects of a random sample, twelve further random starting structures at each charge that they held lowered the least energy at some Fermi level by over 0.1 eV in 11, in r²SCAN's first supercell. The median of those falls was 0.4 eV (17% of the gap), and the largest 1.9 eV. Counting unstable charges too, 27 of 424 states fell by over 0.1 eV. This record's values include no such further random structures.", "To scale any error here, 0.1 eV is 4.9% of this crystal's gap in HSE06. The tests and other runs of ours that the methods' notes cite mostly used earlier builds of the programs."], "on r²SCAN": ["Aligned by the mean electrostatic potential, HSE06's valence-band top lies 0.82 eV below r²SCAN's, and its conduction-band bottom 0.42 eV above r²SCAN's, whose gap is 0.79 eV with the supercell's settings. Unless it is said below, a deep level stays put while those edges move, so its depth changes by that edge's shift.", "With r²SCAN, VASP also relaxed the states that are stable or nearly so in a larger supercell, of 120 atoms whose images lie 12.7 Å apart, and corrected them likewise. That changed their energies by −0.05 eV at +1, 0.00 eV at 0 and −0.05 eV at −1. The results include those changes, while the structures and the relaxation that follows a capture are the first cell's. Any other charge takes the change of the nearest one that was repeated. Counting from the valence-band top, the first cell alone gave (0/−1) at 1.74 eV.", "It isn't clear whether one of its orbitals shifts with a band edge from r²SCAN to HSE06, which leaves its donor level (between 1.33 and 2.03 eV below the conduction-band bottom) unsettled.", "At a charge of 0, with one unpaired electron and 60% of the atoms' spin on one Ni, it has 2 O at 1.84 Å, where Cu had 2 O at 1.84 Å. At a charge of −1, it has 2 O at 1.83 Å, where Cu had 2 O at 1.84 Å.", "These energies put the crystal 34 meV per atom above its competing phases of other formulas, so it is taken as level with them, which narrows the chemical potentials' range or fixes them.", "At a charge of −1 the defect can capture a hole from the valence-band top, which frees 1.68 eV. The atoms then move, by 1.7 amu^½ Å in mass-weighted distance, and give 0.07 eV to phonons, so the emission peaks at 1.61 eV. Of that relaxation, 0.02 eV is the correction for the cell's size, mostly for the ions' polarisation beyond it. The motion and its forces are only those within the cell. They relax too little within the cell for the phonons' energy to be told from noise, but by a classical estimate the band is 0.14 eV wide at half its height at 300 K. As it came, that energy is 34 meV, for a Huang–Rhys factor of 2.0, which is only for information. The two states' parabolas cross 9.4 eV up, which is the classical barrier to capture without light. Any error in HSE06's gap passes into these energies. This isn't the light of a transition within Ni's own d or f shells, which wasn't calculated. With so little relaxation the barrier can't be told from noise either. In our tests of an earlier version of this method in GaN, emission peaks were 0.15 to 0.9 eV too low, or 4 to 26% of its gap.", "Where Ni has a partly filled d or f shell, its levels are less sure, since r²SCAN misplaces such a shell.", "These numbers aren't settled, and are only for information. With the Fermi level at the valence-band top, the formation energy came out at 1.33 eV at a charge of +1.", "O₂ is taken as no richer than at 1000 K and 1 bar, and all else is at 0 K.", "The level (0/−1) lies inside r²SCAN's own conduction band, and would leave the gap if it moved with that edge to HSE06's.", "The chemical potentials rest on energies at 0 K in r²SCAN, by our DFT code, of the elements, the host and any competing phases, each relaxed within its symmetry and searched for lower magnetic states in small cells. Those phases were picked from lists of known and predicted crystals by earlier calculations and learned potentials' estimates, so one may have been missed. Unmeasured cells that seem to be only the host with a little of the guest weren't counted."], "on HSE06": ["Our DFT code then relaxed the perfect cell and three of the defect's structures in HSE06, on the same lattice. The perfect cell's atoms hardly moved. The valence-band top is the perfect cell's highest level, moved by HSE06's step from its k-point to the true top, and the gap of 2.0 eV is HSE06's by our DFT code.", "At each structure's end our DFT code searched for a lower electronic state, with the net spin free. The atoms were held in that search, so it can miss a state that is lower only once they have moved. For the states that count it found none more than 0.03 eV lower.", "With r²SCAN, VASP also relaxed the states that are stable or nearly so in a larger supercell, of 120 atoms whose images lie 12.7 Å apart, and corrected them likewise. That changed their energies by −0.05 eV at +1, 0.00 eV at 0 and −0.05 eV at −1. HSE06 wasn't run in that cell, and its energies at those charges are given the same changes. Any other charge takes the change of the nearest one that was repeated.", "As the Fermi level rises through the gap, the defect's charge goes from +1 to 0, then −1. (+1/0) lies 0.30 eV above the valence-band top and 1.73 eV below the conduction-band bottom. (0/−1) lies 1.95 eV above the valence-band top and 0.09 eV below the conduction-band bottom.", "Counting from the valence-band top, the study from r²SCAN's energies, in the same gap, has (0/−1) at 1.68 eV.", "At a charge of +1, with two unpaired electrons and 73% of the atoms' spin on one Ni, it has 2 O at 1.82 Å, where Cu had 2 O at 1.84 Å. At a charge of 0, with one unpaired electron and 65% of the atoms' spin on one Ni, it has 2 O at 1.87 Å, where Cu had 2 O at 1.84 Å. At a charge of −1, it has 2 O at 1.83 Å, where Cu had 2 O at 1.84 Å.", "The defect's own relaxation in HSE06 gained 0.05 eV at +1, 0.05 eV at 0 and 0.01 eV at −1.", "At a charge of +1 the defect can capture an electron from the conduction-band bottom, which frees 1.73 eV. The atoms then move, by 0.7 amu^½ Å in mass-weighted distance, and give 0.08 eV to phonons, so the emission peaks at 1.65 eV. Of that relaxation, 0.03 eV is the correction for the cell's size, mostly for the ions' polarisation beyond it. The motion and its forces are only those within the cell. They relax too little within the cell for the phonons' energy to be told from noise, but by a classical estimate the band is 0.16 eV wide at half its height at 300 K. As it came, that energy is 65 meV, for a Huang–Rhys factor of 1.3, which is only for information. The two states' parabolas cross 8.1 eV up, which is the classical barrier to capture without light. Any error in HSE06's gap passes into these energies. This isn't the light of a transition within Ni's own d or f shells, which wasn't calculated. With so little relaxation the barrier can't be told from noise either. This hybrid's light, as it's calculated here, wasn't checked against measurement.", "Where Ni has a partly filled d or f shell, its levels are less sure, since its starting structures and spins come from semilocal functionals, and a hybrid too can misplace such a shell.", "The level (0/−1) lies so near the conduction-band bottom that the charge −1 may not be stable."], "on DD-RSH-CAM": ["Our DFT code then relaxed the perfect cell and three of the defect's structures in DD-RSH-CAM, on the same lattice. The perfect cell's atoms hardly moved. The valence-band top is the perfect cell's highest level, moved by DD-RSH-CAM's step from its k-point to the true top, and the gap of 2.3 eV is DD-RSH-CAM's by our DFT code. DD-RSH-CAM's share of exact exchange falls from 100% at short range to 12% at long range, which is the inverse of the crystal's electronic permittivity, and is half way between at 0.3 Å. In our tests DD-RSH-CAM gives Cu₂O its measured gap, but makes those of CuCl, CuBr and CuI 0.5 to 0.8 eV too wide.", "A charge of +1 isn't counted, since its last carriers may belong to the host, and stay near the defect only in so small a cell. But it may be a real state of the defect.", "At each structure's end our DFT code searched for a lower electronic state, with the net spin held, since that search didn't finish in the perfect cell. The atoms were held in that search, so it can miss a state that is lower only once they have moved. For the states that count it found none more than 0.03 eV lower.", "With r²SCAN, VASP also relaxed the states that are stable or nearly so in a larger supercell, of 120 atoms whose images lie 12.7 Å apart, and corrected them likewise. That changed their energies by −0.05 eV at +1, 0.00 eV at 0 and −0.05 eV at −1. DD-RSH-CAM wasn't run in that cell, and its energies at those charges are given the same changes. Any other charge takes the change of the nearest one that was repeated.", "As the Fermi level rises through the gap, the defect's charge seems to go from +1 to 0. (+1/0) isn't settled, and came out 2.03 eV above the valence-band top and 0.31 eV below the conduction-band bottom. No negative state was found to be stable in the gap.", "Counting from the valence-band top, the study from r²SCAN's energies, in HSE06's gap of 2.0 eV, has (0/−1) at 1.68 eV. That puts (0/−1) 0.35 eV below HSE06's conduction-band bottom.", "At a charge of +1, with two unpaired electrons, it has 2 O at 1.87 Å, where Cu had 2 O at 1.84 Å. At a charge of 0, with one unpaired electron, it has 2 O at 1.88 Å, where Cu had 2 O at 1.84 Å.", "The defect's own relaxation in DD-RSH-CAM gained 0.10 eV at +1, 0.08 eV at 0 and 0.04 eV at −1.", "The following capture's numbers are only for information, and aren't settled, since one of its two states isn't counted as stable. At a charge of 0 the defect can capture a hole from the valence-band top, which frees 2.03 eV. The atoms then move, by 0.7 amu^½ Å in mass-weighted distance, and give 0.07 eV to phonons, so the emission peaks at 1.96 eV. Of that relaxation, 0.04 eV is the correction for the cell's size, mostly for the ions' polarisation beyond it. The motion and its forces are only those within the cell. They relax too little within the cell for the phonons' energy to be told from noise, but by a classical estimate the band is 0.14 eV wide at half its height at 300 K. As it came, that energy is 47 meV, for a Huang–Rhys factor of 1.5, which is only for information. The two states' parabolas cross 14.0 eV up, which is the classical barrier to capture without light. Any error in DD-RSH-CAM's gap passes into these energies.", "Where Ni has a partly filled d or f shell, its levels are less sure, since its starting structures and spins come from semilocal functionals, and a hybrid too can misplace such a shell. "]}, "run_times": ["HSE06 single point, with a search for lower states, in our DFT code, 2 runs (54 atoms): 450 to 1,463 s each on 8 vCPUs (AMD EPYC).", "HSE06 relaxation, with a search for lower states, in our DFT code, 4 runs (54 atoms): 210 to 1,866 s each on 8 vCPUs (AMD EPYC, Intel Xeon).", "HSE06 band edges of the host in our DFT code (6 atoms): 7 s on 16 vCPUs (AMD EPYC).", "DD-RSH-CAM single point, with a search for lower states, in our DFT code, 2 runs (54 atoms): 1,714 to 2,666 s each on 8 vCPUs (AMD EPYC).", "DD-RSH-CAM relaxation, with a search for lower states, in our DFT code, 4 runs (54 atoms): 320 to 6,041 s each on 8 vCPUs (AMD EPYC, Intel Xeon).", "DD-RSH-CAM band edges of the host in our DFT code (6 atoms): 8 s on 16 vCPUs (AMD EPYC).", "HSE06 single point of a reference in our DFT code, 2 runs (1 atoms): 38 to 104 s each on 8 vCPUs (AMD EPYC).", "r²SCAN single point, with a search for lower states, in our DFT code, 3 runs (54 atoms): 72 to 88 s each on 8 vCPUs (AMD EPYC, Intel Xeon).", "r²SCAN single point of a reference in our DFT code, 2 runs (1 atoms): 4 to 5 s each on 8 vCPUs (AMD EPYC).", "G₀W₀ of the host in our DFT code (6 atoms): 28 s on 16 vCPUs (Intel Xeon).", "G₀W₀ of a doped supercell in our DFT code (54 atoms): 62 s on 16 vCPUs (Intel Xeon)."]}